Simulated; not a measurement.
{"formula": "CaCuMg6O8", "space_group": "P4/mmm", "property": "relaxed structure and formation energy", "method": {"name": "r²SCAN+U (U = 3 eV on Cu)", "program": "dft", "known_error": "On oxides, oxysalts and halides of mono- and divalent Cu in our tests, each left out of the fit of its elements' energies, it missed measured formation enthalpies by 0.02 eV per atom on average. Its competing phases and elements may have used any of our builds. Put on one zero, their energies agreed within 0.13 meV per atom in nine of ten, but about one magnetic run in fifty ended in another state."}, "notes": ["A learned potential took the relaxation's first steps, and DFT finished it. No distortion of lower symmetry was looked for, except any that an order of spins or orbitals brings, so the crystal may be unstable against one.", "The hull is built from a list of measured and predicted phases of these elements, in the same method. Most of those were relaxed by a learned potential and then loosely by DFT, which in a few left the potential's cell as it was.", "The energies of the metals with a U, and of O₂, F₂ and Cl₂, each have a shift that is fitted to measured formation enthalpies.", "A label such as Mg1 counts that element's sites, in the structure's order.", "The formation energy is relative to fcc Ca, Cu's fitted energy, hcp Mg and O₂'s fitted energy.", "Our list of phases has no other structure of this formula, so none was compared.", "The relaxed crystal is itself among the listed phases, one from the Materials Project.", "In our tests on ten oxides and oxychlorides of divalent Cu, the gap in r²SCAN with a U missed measured ones by 0.4 eV on average, and was from 1.0 too narrow to 0.4 too wide.", "r²SCAN+U can choose the wrong magnetic order, or give one to a crystal that really has none."], "caution": "Some of these results are doubtful; see the notes after them.", "structure": {"cell": {"a": 4.359, "c": 8.415}, "sites": [["Ca", "1a", 0, 0, 0], ["Cu", "1b", 0, 0, 0.5], ["Mg", "1c", 0.5, 0.5, 0], ["Mg", "1d", 0.5, 0.5, 0.5], ["Mg", "4i", 0, 0.5, 0.2592], ["O", "2e", 0, 0.5, 0.5], ["O", "2f", 0, 0.5, 0], ["O", "2g", 0, 0, 0.2679], ["O", "2h", 0.5, 0.5, 0.2503]], "relaxed_in": "r²SCAN+U (U = 3 eV on Cu)", "before_relaxation": {"source": "a calculated one from the Alexandria database", "space_group": "P4/mmm", "cell": {"a": 4.387, "c": 8.571}, "sites": [["Ca", "1a", 0, 0, 0], ["Cu", "1b", 0, 0, 0.5], ["Mg", "1c", 0.5, 0.5, 0], ["Mg", "1d", 0.5, 0.5, 0.5], ["Mg", "4i", 0, 0.5, 0.2586], ["O", "2e", 0, 0.5, 0.5], ["O", "2f", 0, 0.5, 0], ["O", "2g", 0, 0, 0.265], ["O", "2h", 0.5, 0.5, 0.251]]}}, "values": {"formation_energy_eV_per_atom": -2.709, "energy_above_hull_meV_per_atom": 92, "band_gap_eV": 1.02, "density_g_per_cm3": 3.92, "volume_Å3_per_atom": 9.99, "magnetic_order": "antiferromagnetic", "kind_of_order_is_decided_in_this_method": true, "net_moment_μB_per_formula_unit": 0.0, "dimensions_of_bonding": 3, "is_polar": false, "nearest_neighbours_Å": {"Cu–O": 1.95, "Mg–O": 2.03, "Ca–O": 2.18}, "neighbours": {"Ca": "6 O (4 at 2.18 and 2 at 2.25 Å) [CaO₆ octahedron]", "Cu": "6 O (2 at 1.95 and 4 at 2.18 Å) [CuO₆ octahedron, uneven bonds]", "Mg1, Mg2 and Mg3": "6 O at 2.03 to 2.18 Å [MgO₆ octahedron]", "O1": "4 Mg (2 at 2.03 and 2 at 2.18 Å) and 2 Cu at 2.18 Å", "O2": "2 Ca at 2.18 Å and 4 Mg at 2.18 Å", "O3": "1 Cu at 1.95 Å, 4 Mg at 2.18 Å and 1 Ca at 2.25 Å", "O4": "6 Mg (1 at 2.10, 1 at 2.11 and 4 at 2.18 Å)"}, "shortest_distances_of_other_pairs_Å": {"Cu–Mg": 2.98, "Mg–Mg": 2.98, "Ca–Mg": 3.08}, "lowest_mixture_of_other_formulas": [{"formula": "MgO", "space_group": "Fm-3m", "share_of_atoms": 0.75, "formation_energy_eV_per_atom": -3.047, "structure_is_from": "the Materials Project"}, {"formula": "Ca2CuO3", "space_group": "Immm", "share_of_atoms": 0.15, "formation_energy_eV_per_atom": -2.476, "structure_is_from": "the Materials Project"}, {"formula": "CaCu3O4", "space_group": "Pm-3n", "share_of_atoms": 0.1, "formation_energy_eV_per_atom": -1.446, "structure_is_from": "the Materials Project"}], "energy_above_that_mixture_meV_per_atom": 92}, "notes_on_the_results": {"notes": ["Through its 6 O, Ca shares edges with 12 Mg, and corners with 4 Ca (Ca–O–Ca 180°) and 2 Cu. Through its 6 O, Cu shares edges with 12 Mg, and corners with 2 Ca and 4 Cu (Cu–O–Cu 180°). Through its 6 O, Mg1 shares edges with 4 Ca and 8 Mg, and corners with 6 Mg (Mg–O–Mg 180°). Through its 6 O, Mg2 shares edges with 4 Cu and 8 Mg, and corners with 6 Mg (Mg–O–Mg 180°). Through its 6 O, Mg3 shares edges with 2 Ca, 2 Cu and 8 Mg, and corners with 6 Mg (Mg–O–Mg 176 to 180°).", "Occupations of the d shells' natural orbitals, out of 1 for each spin, with U = 3 eV on Cu: Cu, majority 1.00 × 3, 0.99 × 2 and minority 1.00 × 4, 0.34.", "The electrons with a U may settle in several states, and this is the lowest that a search found in this cell.", "Whether the band gap is direct is left open, since the calculated cell, of 32 atoms, is nearly 16 copies of a smaller one, whose bands it folds together."]}, "run_times": {"relaxation_and_ground_state": ["The learned potential PET-MAD, first guess at the structure, which DFT may not use (16 atoms): 16 s on 4 vCPUs (AMD EPYC).", "r²SCAN+U single point, 9 runs: from 16 s (16 atoms, 64 k-points, spin-polarised) to 40 s (16 atoms, 256 k-points, spin-polarised, light settings) on 4 vCPUs (Intel Xeon), summing to 4.0 min.", "r²SCAN+U single point, 8 runs (spin-polarised): from 15 s (32 atoms, 96 k-points, light settings) to 68 s (32 atoms, 784 k-points) on 16 vCPUs (Intel Xeon), summing to 5.0 min.", "r²SCAN+U search for the lowest filling of the orbitals, 2 runs (spin-polarised, light settings): 14 s (16 atoms, 18 k-points) and 37 s (32 atoms, 9 k-points) on 4 vCPUs (Intel Xeon).", "r²SCAN+U relaxation, 2 runs (spin-polarised): 15 s (16 atoms, 216 k-points, 5 steps) and 92 s (32 atoms, 784 k-points, 4 steps) on 16 vCPUs (Intel Xeon).", "r²SCAN+U single point with band energies, 2 runs (32 atoms, 784 k-points, spin-polarised): 63 s (bands at 39 k-points) and 2.1 min (bands at 6 k-points) on 16 vCPUs (Intel Xeon).", "Together these used 3.0 vCPU-hours."]}}